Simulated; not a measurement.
{"formula": "ScPO4", "space_group": "I4_1/amd", "property": "formation and cohesive energy", "units": {"formation energy": "eV per atom", "cohesive energy": "eV per atom"}, "notes": ["The measured volume is a single paper's, mostly at room temperature, and other papers' can differ from it by 1 or 2%.", "These energies are for 0 K, without zero-point motion, and without spin–orbit coupling unless their method names it.", "The starting structure is a measured one from the Crystallography Open Database, with 12 atoms in the primitive cell.", "A method without structure_from relaxed the crystal itself. Its time sums all of its runs on this crystal, with any search of magnetic orders. A method with structure_from starts from that ground state, whose runs its time leaves out, and so does one with relaxed_again_from, which then relaxes the crystal by its own method. Runs on elements and free atoms, which many crystals share, are mostly left out too. Machines differ, so like runs' times can differ severalfold. K-points are counted before symmetry."], "calculated": {"the local density approximation": [{"method": "LDA", "program": "our DFT code", "notes": ["Its PAW files were made for PBE, and in tests two programs' LDA formation energies typically differed by 0.01 eV per atom, and by 0.02 in oxides."], "values": {"formation energy": -3.292}, "volume_above_measured_percent": -3.8, "vCPU_hours": 0.028, "longest_run": "Our DFT code, LDA single point (12 atoms, 72 k-points, spin-polarised): 5 s on 4 vCPUs (Intel Xeon)"}], "GGAs": [{"method": "BLYP", "program": "our DFT code", "values": {"formation energy": -2.912}, "volume_above_measured_percent": 5.2, "vCPU_hours": 0.031, "longest_run": "Our DFT code, BLYP relaxation (12 atoms, 72 k-points, 7 steps): 7 s on 4 vCPUs (Intel Xeon)"}, {"method": "PBE", "program": "our DFT code", "values": {"formation energy": -2.874}, "volume_above_measured_percent": 2.8, "vCPU_hours": 0.027, "longest_run": "Our DFT code, PBE relaxation (12 atoms, 72 k-points, 7 steps): 6 s on 4 vCPUs (Intel Xeon)"}, {"method": "PBEsol", "program": "our DFT code", "values": {"formation energy": -2.996}, "volume_above_measured_percent": -0.6, "vCPU_hours": 0.03, "longest_run": "Our DFT code, PBEsol relaxation (12 atoms, 72 k-points, 6 steps): 6 s on 4 vCPUs (Intel Xeon)"}, {"method": "revPBE", "program": "our DFT code", "values": {"formation energy": -2.7}, "volume_above_measured_percent": 5.4, "vCPU_hours": 0.032, "longest_run": "Our DFT code, revPBE relaxation (12 atoms, 72 k-points, 7 steps): 7 s on 4 vCPUs (Intel Xeon)", "notes_on_the_results": {"notes": ["Its formation energy is from hcp Sc (space group P6_3/mmc, ferromagnetic in revPBE, unlike the real metal), black P (space group Cmce; measured enthalpies usually start from red P or else from white P, which lies higher) and O₂ molecules."]}}, {"method": "RPBE", "program": "our DFT code", "values": {"formation energy": -2.684}, "volume_above_measured_percent": 6.3, "vCPU_hours": 0.029, "longest_run": "Our DFT code, RPBE relaxation (12 atoms, 72 k-points, 7 steps): 7 s on 4 vCPUs (Intel Xeon)", "notes_on_the_results": {"notes": ["Its formation energy is from hcp Sc (space group P6_3/mmc, ferromagnetic in RPBE, unlike the real metal), black P (space group Cmce; measured enthalpies usually start from red P or else from white P, which lies higher) and O₂ molecules."]}}], "GGAs with dispersion forces": [{"method": "BEEF-vdW", "program": "VASP 6.6.1", "values": {"formation energy": -2.892}, "volume_above_measured_percent": 3.3, "notes_on_the_results": {"notes": ["Its formation energy is from hcp Sc (space group P6_3/mmc, ferromagnetic in BEEF-vdW, unlike the real metal), black P (space group Cmce; measured enthalpies usually start from red P or else from white P, which lies higher) and O₂ molecules."]}}, {"method": "optB86b-vdW", "program": "VASP 6.6.1", "values": {"formation energy": -3.063}, "volume_above_measured_percent": 0.4}, {"method": "optB88-vdW", "program": "VASP 6.6.1", "values": {"formation energy": -3.113}, "volume_above_measured_percent": 1.0}, {"method": "PBE+D3", "program": "our DFT code", "values": {"formation energy": -2.953}, "volume_above_measured_percent": 0.5, "vCPU_hours": 0.033, "longest_run": "Our DFT code, PBE+D3 relaxation (12 atoms, 72 k-points, 7 steps): 6 s on 4 vCPUs (Intel Xeon)"}, {"method": "rev-vdW-DF2", "program": "VASP 6.6.1", "values": {"formation energy": -3.046}, "volume_above_measured_percent": 0.6}, {"method": "revPBE+D3", "program": "our DFT code", "values": {"formation energy": -2.856}, "volume_above_measured_percent": 0.4, "vCPU_hours": 0.032, "longest_run": "Our DFT code, revPBE+D3 relaxation (12 atoms, 72 k-points, 6 steps): 6 s on 4 vCPUs (Intel Xeon)"}, {"method": "rVV10", "program": "VASP 6.6.1", "values": {"formation energy": -3.027}, "volume_above_measured_percent": 2.5}, {"method": "vdW-DF-cx", "program": "VASP 6.6.1", "values": {"formation energy": -3.021}, "volume_above_measured_percent": -0.2}, {"method": "vdW-DF2", "program": "VASP 6.6.1", "values": {"formation energy": -3.043}, "volume_above_measured_percent": 5.6}, {"method": "vdW-DF3-opt2", "program": "VASP 6.6.1", "values": {"formation energy": -3.084}, "volume_above_measured_percent": 0.1}], "meta-GGAs": [{"method": "LAK", "program": "VASP 6.6.1", "values": {"formation energy": -3.183}, "volume_above_measured_percent": 1.0, "notes_on_the_results": {"notes": ["Its formation energy is from hcp Sc (space group P6_3/mmc, ferromagnetic in LAK, unlike the real metal), black P (space group Cmce; measured enthalpies usually start from red P or else from white P, which lies higher) and O₂ molecules."]}}, {"method": "MS2", "program": "VASP 6.6.1", "values": {"formation energy": -3.022}, "volume_above_measured_percent": -0.2, "notes_on_the_results": {"notes": ["Its formation energy is from hcp Sc (space group P6_3/mmc, ferromagnetic in MS2, unlike the real metal), black P (space group Cmce; measured enthalpies usually start from red P or else from white P, which lies higher) and O₂ molecules."]}}, {"method": "revTPSS", "program": "VASP 6.6.1", "notes": ["In our tests this functional took one or more elements, which it isn't run on, to energies that seem too low by over 0.1 eV per atom. A compound could do the same."], "values": {"formation energy": -2.951}, "volume_above_measured_percent": 0.8}, {"method": "r²SCAN", "program": "our DFT code", "values": {"formation energy": -3.164, "cohesive energy": 6.29}, "volume_above_measured_percent": -0.2, "vCPU_hours": 0.051, "longest_run": "Our DFT code, r²SCAN single point (12 atoms, 72 k-points, spin-polarised): 9 s on 4 vCPUs (AMD EPYC)", "notes_on_the_results": {"notes": ["Its formation energy is from hcp Sc (space group P6_3/mmc, ferromagnetic in r²SCAN, unlike the real metal; the moments lower it by about 40 meV per atom), black P (space group Cmce; measured enthalpies usually start from red P or else from white P, which lies higher) and O₂ molecules."]}}, {"method": "r²SCAN+D3", "program": "our DFT code", "values": {"formation energy": -3.206}, "volume_above_measured_percent": -1.1, "vCPU_hours": 0.038, "longest_run": "Our DFT code, r²SCAN+D3 relaxation (12 atoms, 72 k-points, 6 steps): 7 s on 4 vCPUs (Intel Xeon)", "notes_on_the_results": {"notes": ["Its formation energy is from hcp Sc (space group P6_3/mmc, ferromagnetic in r²SCAN+D3, unlike the real metal; the moments lower it by about 40 meV per atom), black P (space group Cmce; measured enthalpies usually start from red P or else from white P, which lies higher) and O₂ molecules."]}}, {"method": "r²SCAN+D4", "program": "our DFT code", "values": {"formation energy": -3.22}, "volume_above_measured_percent": -1.0, "vCPU_hours": 0.036, "longest_run": "Our DFT code, r²SCAN+D4 relaxation (12 atoms, 72 k-points, 6 steps): 6 s on 4 vCPUs (Intel Xeon)", "notes_on_the_results": {"notes": ["Its formation energy is from hcp Sc (space group P6_3/mmc, ferromagnetic in r²SCAN+D4, unlike the real metal; the moments lower it by about 40 meV per atom), black P (space group Cmce; measured enthalpies usually start from red P or else from white P, which lies higher) and O₂ molecules."]}}, {"method": "r²SCAN+rVV10", "program": "our DFT code", "values": {"formation energy": -3.225, "cohesive energy": 6.42}, "volume_above_measured_percent": -1.0, "vCPU_hours": 0.044, "longest_run": "Our DFT code, r²SCAN+rVV10 relaxation (12 atoms, 72 k-points, 6 steps): 11 s on 4 vCPUs (Intel Xeon Platinum 8488C)", "notes_on_the_results": {"notes": ["Its formation energy is from hcp Sc (space group P6_3/mmc, ferromagnetic in r²SCAN+rVV10, unlike the real metal; the moments lower it by about 40 meV per atom), black P (space group Cmce; measured enthalpies usually start from red P or else from white P, which lies higher) and O₂ molecules."]}}, {"method": "SCAN", "program": "VASP 6.6.1", "values": {"formation energy": -3.21}, "volume_above_measured_percent": -0.7, "notes_on_the_results": {"notes": ["Its formation energy is from hcp Sc (space group P6_3/mmc, ferromagnetic in SCAN, unlike the real metal), black P (space group Cmce; measured enthalpies usually start from red P or else from white P, which lies higher) and O₂ molecules."]}}], "hybrid functionals": [{"method": "B3LYP", "program": "our DFT code", "values": {"formation energy": -3.128}, "volume_above_measured_percent": 1.9, "vCPU_hours": 0.19, "longest_run": "Our DFT code, B3LYP relaxation (12 atoms, 3×3×3 k-mesh, 7 steps): 18 s on 16 vCPUs (Intel Xeon)", "notes_on_the_results": {"notes": ["Its formation energy is from hcp Sc (space group P6_3/mmc, ferromagnetic in the lowest state that our search found in B3LYP, unlike the real metal), black P (space group Cmce; measured enthalpies usually start from red P or else from white P, which lies higher) and O₂ molecules."]}}, {"method": "HSE06", "program": "our DFT code", "values": {"formation energy": -3.059}, "volume_above_measured_percent": -0.1, "vCPU_hours": 0.15, "longest_run": "Our DFT code, HSE06 relaxation (12 atoms, 3×3×3 k-mesh, 5 steps): 16 s on 16 vCPUs (Intel Xeon)", "notes_on_the_results": {"notes": ["Its formation energy is from hcp Sc (space group P6_3/mmc, ferromagnetic in the lowest state that our search found in HSE06, unlike the real metal; the moments lower it by about 60 meV per atom), black P (space group Cmce; measured enthalpies usually start from red P or else from white P, which lies higher) and O₂ molecules."]}}, {"method": "HSE06+D3", "program": "our DFT code", "values": {"formation energy": -3.133}, "volume_above_measured_percent": -2.3, "vCPU_hours": 0.15, "longest_run": "Our DFT code, HSE06+D3 relaxation (12 atoms, 3×3×3 k-mesh, 6 steps): 15 s on 16 vCPUs (Intel Xeon)", "notes_on_the_results": {"notes": ["Its formation energy is from hcp Sc (space group P6_3/mmc, ferromagnetic in the lowest state that our search found in HSE06+D3, unlike the real metal; the moments lower it by about 60 meV per atom), black P (space group Cmce; measured enthalpies usually start from red P or else from white P, which lies higher) and O₂ molecules."]}}, {"method": "HSEsol", "program": "our DFT code", "values": {"formation energy": -3.169}, "volume_above_measured_percent": -2.5, "vCPU_hours": 0.56, "longest_run": "Our DFT code, HSEsol single point with band energies (12 atoms, 45 k-points, bands at 3 k-points): 88 s on 16 vCPUs (Intel Xeon)", "notes_on_the_results": {"notes": ["Its formation energy is from hcp Sc (space group P6_3/mmc, ferromagnetic in the lowest state that our search found in HSEsol, unlike the real metal), black P (space group Cmce; measured enthalpies usually start from red P or else from white P, which lies higher) and O₂ molecules."]}}, {"method": "PBE0", "program": "our DFT code", "values": {"formation energy": -3.069}, "volume_above_measured_percent": -0.2, "vCPU_hours": 0.17, "longest_run": "Our DFT code, PBE0 relaxation (12 atoms, 3×3×3 k-mesh, 5 steps): 16 s on 16 vCPUs (Intel Xeon)", "notes_on_the_results": {"notes": ["Its formation energy is from hcp Sc (space group P6_3/mmc, ferromagnetic in the lowest state that our search found in PBE0, unlike the real metal), black P (space group Cmce; measured enthalpies usually start from red P or else from white P, which lies higher) and O₂ molecules."]}}, {"method": "r²SCAN0", "program": "our DFT code", "values": {"formation energy": -3.261}, "volume_above_measured_percent": -1.7, "vCPU_hours": 0.23, "longest_run": "Our DFT code, r²SCAN0 relaxation (12 atoms, 3×3×3 k-mesh, 7 steps): 30 s on 16 vCPUs (Intel Xeon)", "notes_on_the_results": {"notes": ["Its formation energy is from hcp Sc (space group P6_3/mmc, ferromagnetic in the lowest state that our search found in r²SCAN0, unlike the real metal), black P (space group Cmce; measured enthalpies usually start from red P or else from white P, which lies higher) and O₂ molecules."]}}, {"method": "r²SCANh", "program": "our DFT code", "values": {"formation energy": -3.204}, "volume_above_measured_percent": -0.8, "vCPU_hours": 0.17, "longest_run": "Our DFT code, r²SCANh relaxation (12 atoms, 3×3×3 k-mesh, 6 steps): 16 s on 16 vCPUs (Intel Xeon)", "notes_on_the_results": {"notes": ["Its formation energy is from hcp Sc (space group P6_3/mmc, ferromagnetic in the lowest state that our search found in r²SCANh, unlike the real metal; the moments lower it by about 75 meV per atom), black P (space group Cmce; measured enthalpies usually start from red P or else from white P, which lies higher) and O₂ molecules."]}}]}, "without_a_value": [{"methods": ["AM05 in VASP"], "why": "It ran, and gave no value of this that we count. Its report says: Elemental O couldn't be calculated in AM05, so there is no formation energy."}, {"methods": ["r²SCAN-L in VASP"], "why": "Our set-up doesn't run it."}, {"methods": ["OFR2 in VASP"], "why": "Our set-up doesn't run it."}], "notes_on_the_results": {"notes_on_several_methods": [{"methods": ["LDA", "BLYP", "PBE", "PBEsol", "optB86b-vdW", "optB88-vdW", "PBE+D3", "rev-vdW-DF2", "revPBE+D3", "rVV10", "vdW-DF-cx", "vdW-DF2", "vdW-DF3-opt2", "revTPSS"], "note": "Its formation energy is from hcp Sc (space group P6_3/mmc), black P (space group Cmce; measured enthalpies usually start from red P or else from white P, which lies higher) and O₂ molecules."}]}}